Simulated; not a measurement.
{"formula": "Cu3VS4", "space_group": "P-43m", "property": "large polarons", "method": {"name": "r²SCAN, by Fröhlich's model and Feynman's solution of it, from the band masses, the Born charges and the vibrations at Γ", "program": "dft", "known_error": "In our tests on six simple semiconductors and halides, the electrons' coupling lay within 20% of the value that follows from measurements in five (listed by Devreese, arXiv:cond-mat/0004497) and was half of it in CuCl (whose measured phonon we took from memory), and holes, edges of d or f bands and compounds of Pb, Bi or Po weren't tested."}, "notes": ["Masses are in electron masses, at the polar phonons' energy from each band edge, and α is the Fröhlich coupling. The model leaves out short-range forces, which can trap a carrier whatever its α.", "The remaining notes are on the crystal's structure and ground state.", "r²SCAN puts Cu's and Ag's filled d levels too high, so such a compound's gap is typically 0.6 to 1.1 eV too narrow, and can close."], "caution": "Some of these results are doubtful; see the notes after them.", "values": {"electron_frohlich_coupling": 0.173, "electron_polaron_binding_meV": 8.2, "electron_polaron_mass_m_e": 2.0, "hole_frohlich_coupling": 0.116, "hole_polaron_binding_meV": 5.5, "hole_polaron_mass_m_e": 0.86, "mean_longitudinal_polar_phonon_meV": 47}, "structure": {"cell": {"a": 5.375}, "sites": [["Cu", "3c", 0, 0.5, 0.5], ["V", "1b", 0.5, 0.5, 0.5], ["S", "4e", 0.2632, 0.2632, 0.2632]], "relaxed_in": "r²SCAN", "starting_structure": "a measured one from the Crystallography Open Database"}, "ground_state": {"method": "r²SCAN", "program": "dft", "energy_above_hull_meV_per_atom": 0, "magnetic_order": "none"}, "notes_on_the_results": {"notes": ["ε∞ is 6.84 and ε₀ is 7.19, and 1/ε∞ − 1/ε₀, as a mean over directions, is 0.00722. The longitudinal polar modes that screen most lie between 26 and 57 meV.", "Electrons, at X: the conductivity mass is 1.9, and α uses ⟨√m⟩² = 2.0. Summed over the polar modes, α is 0.17, and with a mean phonon of 47 meV the length √(ħ/2mω) is 6.4 Å. The polaron is bound by 8.2 meV, and its mass is 2.0.", "Holes, at R: the conductivity mass is 0.84, and α uses ⟨√m⟩² = 0.87, over 3 bands. Summed over the polar modes, α is 0.12, and with a mean phonon of 47 meV the length √(ħ/2mω) is 9.6 Å. The polaron is bound by 5.5 meV, and its mass is 0.86. By direction and band, the masses run from about 0.55 to 2.9 or more, so one mass stands for them only roughly.", "With so narrow a calculated gap, ε∞ and a light band's mass can be far off, and the polarons' values with them."]}, "run_times": {"this_property": ["r²SCAN DFPT Γ-point phonons, permittivity and Born charges with their ground state (8 atoms, 5×5×5 k-mesh, 5×5×5 k-mesh for the density and further k-points of its own for the field's response): 19 s on 16 vCPUs (AMD EPYC).", "r²SCAN single point with band energies, 2 runs (8 atoms, 54 k-points): 11 s (bands at 56 k-points) and 12 s (bands at 49 k-points) on 4 vCPUs (AMD EPYC).", "Together these used 6.6 vCPU-minutes."]}}